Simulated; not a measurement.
{"formula": "Fe4Ni5", "space_group": "I4/mmm", "property": "magnetocrystalline anisotropy and orbital moments", "method": {"name": "r²SCAN with spin–orbit coupling, in the projected form, by second variation, summed by tetrahedra, without the spins' canting", "program": "dft", "known_error": "On 20 ferromagnetic metals in our tests, given their measured structures and orders, it had the measured easy direction for 16 and the anisotropy constant within a factor of two for 10, but another order can reverse its sign. r²SCAN has no unique form for spins that can tilt. On 60 random magnets with small cells, in the DFT code but with smearing, older PAW data and coarser k-meshes, the spin–orbit part in its multicollinear form, which we trust less, differed from the projected form's by a median of 21%, and had the other sign for 6."}, "notes": ["The anisotropy field is 2K/M, the magnetic hardness is √(K/μ₀M²), and the bound on the energy product is for a coercivity as large as that field.", "The anisotropy is for 0 K, and includes the dipolar energy. We haven't tested the orbital moments against measurements.", "An element's sites are numbered as they come in the structure.", "The remaining notes are on the crystal's structure and ground state.", "r²SCAN puts the magnetic metals Cr, Fe and Co too low in energy beside many of their compounds, so one that has been made can seem unstable, most of all where that element is among its competing phases.", "r²SCAN can give a metal moments that are too large, or that the real one lacks, and can choose the wrong order."], "values": {"anisotropy_constant_MJ_per_m3": 0.6, "anisotropy_energy_meV_per_magnetic_atom": 0.042, "easy_axis": "c", "direction_is_clear_of_the_k_point_error": true, "anisotropy_field_T": 0.83, "magnetic_hardness_parameter": 0.48, "bound_on_the_energy_product_kJ_per_m3": 652, "spin_magnetisation_T": 1.82, "orbital_moments_μB": {"spins along c": {"Fe": 0.056, "Ni1": 0.042, "Ni2": 0.049}, "spins along a": {"Fe": 0.055, "Ni1": 0.044, "Ni2": 0.05}}}, "structure": {"cell": {"a": 7.621, "c": 3.467}, "sites": [["Fe", "8i", 0.3248, 0, 0], ["Ni", "2a", 0, 0, 0], ["Ni", "8h", 0.3353, 0.3353, 0]], "relaxed_in": "r²SCAN", "starting_structure": "a calculated one from the Alexandria database"}, "ground_state": {"method": "r²SCAN", "program": "dft", "energy_above_hull_meV_per_atom": 30, "magnetic_order": "ferromagnetic"}, "notes_on_the_results": {"notes": ["Spin–orbit coupling is added to the collinear state by second variation. In r²SCAN the spin moments within atomic spheres are Fe 3.06, Ni1 0.83, Ni2 0.85 μB. The magnetic atoms are taken to be those of Fe, Ni1 and Ni2.", "The easy axis is c. Spins at right angles to it, along a, cost 0.042 meV per magnetic atom more, so K = 0.60 MJ/m³, to within about 0.15 from the k-points and how they are summed.", "In meV per magnetic atom, the energy along a less that along c is made of +0.0148 from spin–orbit coupling in second variation with smearing, +0.0213 from removing the smearing and +0.0060 from the dipolar fields between the atoms (without a sample's shape). Half the change in each element's spin–orbit energy is Fe +0.0089, Ni +0.0056. That splits what two elements cause together equally between them, and would add up to the first part if second order were exact. The shares leave out what removing the smearing adds, so they are at best a rough guide to which element causes the anisotropy.", "Orbital moments are means over a site's atoms, projected on orthogonalised (Löwdin) atomic orbitals, in second variation, and positive where parallel to the atom's spin.", "The dipolar part is summed over the spin density of the run without spin–orbit coupling. It leaves out each atom's field on itself, taking an atom to be all the points that lie nearest to it.", "In its projected form, r²SCAN sees the spin density only along the direction that is being tested, so a tilt of the spins away from that direction has no exchange field. Symmetry lets the spins cant when they lie along some of these directions. The projected form leaves out the energy of that canting, which can exceed the whole anisotropy, and reverse its sign.", "The finest k-mesh has 10,125 points. The directions' energies are summed on it by tetrahedra, which have no smearing but converge more slowly with the k-mesh. The density, the spin and orbital moments and the elements' shares have a Gaussian smearing of 0.1 eV. The PAW data and the cutoff, of 561 eV, are the defaults of the DFT code."]}, "run_times": {"this_property": ["r²SCAN single point (9 atoms, 375 k-points, spin-polarised): 43 s on 4 vCPUs (Intel Xeon).", "NumPy and SciPy, dipolar sum over the spin density: 10 s on 4 vCPUs (Intel Xeon).", "r²SCAN single point with force-theorem magnetic anisotropy, continued from the converged state, 2 runs (9 atoms, 375 k-points, spin-polarised): 6.8 min (3,000-point k-mesh for the non-self-consistent bands) and 14 min (10,125-point k-mesh for the non-self-consistent bands) on 4 vCPUs (Intel Xeon).", "Together these used 85 vCPU-minutes."]}}